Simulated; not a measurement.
{"formula": "Ca2NbPt4Ge3", "space_group": "P-4m2", "property": "orbital make-up of the electronic states", "method": {"name": "r²SCAN, with Löwdin's projections of the states", "program": "our DFT code", "known_error": "In our tests on 61 crystals, our DFT code and VASP agreed within 0.05 eV on a centre and 1 point on a share nine times in ten, but another choice of orbitals often changes a share by 10 to 60% of itself, and typically moves a centre by 0.1 eV, or by 0.3 for an early metal's d and 0.7 for a metal's p."}, "notes": ["Our DFT code projects the states on free atoms' orbitals, made orthogonal by Löwdin's method, and our own script averages over energy, so counts and shares are approximate.", "A shell's centre is the mean energy of the middle 80% of its filled states, over all its element's atoms, and its marks are the means around their 10% and 90% points. Its count includes its share of the bonds, so a formally empty shell has one too.", "Energies are from the Fermi level, and states are counted down to −12 eV, or −17 for Nb 4d, Ge 4s and Ge 4p. A shell may have gaps between its marks, so its centre is a mean and needn't be a level. Weight in a distant band can pull a mark far out, and the centre too.", "Densities of states are of both spins, and are converged to about 5%, except beside narrow peaks and in dips. Those at the Fermi level are averaged over about 0.1 eV, so beside a steep edge they take in its tail.", "The rest of the states lies in shells that aren't named, such as most elements' outer s, or in no orbital, as between the atoms. Most metals' empty p shells aren't projected on, so their neighbours' counts and shares take in part of that weight.", "The empty d shell of Ca is projected on for the shares, and not for the counts.", "The d shell of Ca is wide enough to take in part of the neighbours' states, so its weight at the Fermi level can be too high.", "These states are calculated without spin–orbit coupling, which would split Pt 5d."], "values": {"filled_shells": {"Nb 4d": {"electrons_per_atom": 4.3, "centre_eV": -2.82, "lower_mark_eV": -5.9, "upper_mark_eV": -0.3}, "Pt 5d": {"electrons_per_atom": 9.0, "centre_eV": -4.14, "lower_mark_eV": -5.8, "upper_mark_eV": -2.2}, "Ge 4s": {"electrons_per_atom": 1.5, "centre_eV": -9.42, "lower_mark_eV": -10.8, "upper_mark_eV": -2.9}, "Ge 4p": {"electrons_per_atom": 3.2, "centre_eV": -3.85, "lower_mark_eV": -6.4, "upper_mark_eV": -0.7}}, "states_at_the_fermi_level_per_eV_per_atom": 0.69, "mean_states_per_eV_per_atom_in_ranges_from_the_fermi_level": {"−1.5 to 0 eV": 0.5, "−0.3 to 0 eV": 0.49, "0 to 0.3 eV": 0.58, "0 to 1.5 eV": 0.5}, "shares_at_the_fermi_level_percent": {"Pt 5d": 28, "Nb 4d": 24, "Ge 4p": 23, "Ca 3d": 12, "Ge 4s": 2, "the rest": 12}, "states_at_the_fermi_level_per_eV_per_atom_of_its_element": {"Ca 3d": 0.41, "Nb 4d": 1.68, "Pt 5d": 0.49, "Ge 4s": 0.042, "Ge 4p": 0.52}}, "structure": {"cell": {"a": 4.135, "c": 11.006}, "sites": [["Ca", "2g", 0, 0.5, 0.2632], ["Nb", "1a", 0, 0, 0], ["Pt", "1c", 0.5, 0.5, 0.5], ["Pt", "1d", 0, 0, 0.5], ["Pt", "2g", 0, 0.5, 0.8585], ["Ge", "1b", 0.5, 0.5, 0], ["Ge", "2g", 0, 0.5, 0.6368]], "relaxed_in": "r²SCAN", "starting_structure": "a calculated one from the Alexandria database"}, "ground_state": {"method": "r²SCAN", "program": "our DFT code", "energy_above_hull_meV_per_atom": 55, "magnetic_order": "none"}, "notes_on_the_results": {"notes": ["Within 1.5 eV of the Fermi level the density of states, per eV and atom and averaged over about 0.1 eV, is highest (0.82) at +1.40 eV. Within 1.5 eV of the Fermi level it is lowest (0.32) at +0.85 eV."]}, "run_times": {"this_property": ["Our DFT code, r²SCAN single point with density of states, 2 runs (10 atoms, 324 k-points, 1,536-point k-mesh for the density of states): 35 s each on 16 vCPUs (AMD EPYC).", "Of these, the runs added for the analysis of the shells (methods run: r²SCAN) used 9.3 vCPU-minutes.", "Of these, the runs added for the analysis of the Fermi level (methods run: r²SCAN) used 9.3 vCPU-minutes.", "A calculation may also rest on runs that weren't added for it."]}}